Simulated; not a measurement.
{"material": "amorphous Hf₃₄Ti₂₇La₂₁Ba₁₈ oxide", "family": "amorphous high-κ oxides", "design": {"base": "Hf", "second": "La", "second_percent": 21, "third": "Ti", "third_percent": 27, "fourth": "Ba", "fourth_percent": 18, "nitrogen": 0}, "nominal_atomic_percent": {"Ba": 6.63, "Hf": 12.52, "La": 7.73, "O": 63.17, "Ti": 9.94}, "method": "One cell of this glass, which learned potentials quenched from the melt and DFT then relaxed. One cell's values scatter about the glass's. Springs kept the hot anions from pairing. So fast a quench leaves more disorder than a real glass has, and the composition may really crystallise or unmix. VASP then calculated the cells in r²SCAN+rVV10 at one k-point, without spin. A cell counts as relaxed if no force is over 0.15 eV/Å. A learned potential proposes how the ions follow a strain or a field, and directions in which it slides are pinned. That can leave one cell's modulus a fifth too high. The moduli are Voigt's averages, an upper bound. Neighbours are counted within 1.32 times the cation's usual distance to its three nearest anions, and their means are over the cations. The mean bond length averages each kind of bond's median. The formation energy is from the elements' crystals and molecules, whose runs had their own cutoff and k-meshes, with no correction. The electrons' responses are plain r²SCAN's. The spectrum is of independent electrons on a finer mesh, with the empty bands raised by HSE06's shift. Tauc's line is fitted where α is 30,000 to 200,000 per cm, and no gap is given where it ends well below the cells' lowest transitions. The index is at 633 nm, from ε∞ in a finite field, with that spectrum's dispersion.", "check_against_measurements": {"summary": "Against measurements on dense films and bulk glasses of oxides and oxynitrides, this method's mean error, and its root-mean-square error in a change, were: density 1% low and 5% (45 cases); Young's modulus 18% low and 21% (29 cases); index 1% high and 3% (34 cases); dielectric constant κ 3% low and 37% (76 cases); Tauc gap 13% low and 23% (31 cases, and 1 with no value). Over amorphous materials of all sorts, they were 1% high and 2% for 50 bond lengths, and 1% high and 13% for 53 coordination numbers. No formation energy or thermal conductivity was compared.", "properties": {"density": {"bar": "met", "least_change_taken_as_resolved": "12%"}, "Young's modulus": {"bar": "missed, with an error in a change of 21% (23% among films), against a bar of 11% and 64% for predicting no change", "least_change_taken_as_resolved": "26%"}, "refractive index": {"bar": "missed, with an error in a change of 4.1% among films, against a bar of 3.5% and 19% for predicting no change", "least_change_taken_as_resolved": "7%"}, "dielectric constant κ": {"bar": "missed, with an error in a change of 37% (45% among films), against a bar of 15% and 90% for predicting no change", "least_change_taken_as_resolved": "57%"}, "Tauc gap": {"bar": "missed, with an error in a change of 23%, against a bar of 9% and 39% for predicting no change", "least_change_taken_as_resolved": "26%"}, "mean bond length": {"bar": "missed, with an error in a change of 2.7% among films, against a bar of 2% and 22% for predicting no change", "least_change_taken_as_resolved": "4%"}, "mean coordination number": {"bar": "missed, with an error in a change of 13% (15% among films), against a bar of 10% and 69% for predicting no change", "least_change_taken_as_resolved": "17%"}}}, "atoms_in_the_cell": {"Ba": 6, "Hf": 12, "La": 8, "O": 62, "Ti": 10}, "density_g_per_cm3": 6.548, "youngs_modulus_gpa": 91.154, "mean_coordination": 6.361, "mean_bond_length_angstrom": 2.299, "formation_energy_ev_per_atom": -3.589, "bulk_modulus_gpa": 92.145, "shear_modulus_gpa": 34.137, "failures": [], "structure_from_the_learned_potential": {"cubic_cell_side_angstrom": 11.214, "positions_angstrom": {"Ba": [[10.395, 5.791, 0.969], [8.521, 0.559, 8.1], [2.813, 10.24, 4.666], [7.387, 2.096, 0.578], [5.039, 10.719, 9.422], [8.265, 4.652, 4.547]], "Hf": [[4.329, 7.936, 7.418], [4.019, 4.888, 5.872], [7.493, 8.402, 10.497], [6.786, 5.528, 1.202], [3.457, 3.033, 0.049], [6.223, 1.588, 5.67], [10.364, 9.547, 5.731], [4.898, 8.997, 1.873], [4.809, 5.664, 9.808], [6.584, 9.673, 5.612], [0.815, 3.016, 2.513], [2.458, 7.758, 10.273]], "La": [[1.36, 10.535, 8.203], [0.546, 6.529, 5.118], [8.48, 8.59, 2.952], [11.192, 2.499, 6.054], [10.034, 10.52, 0.078], [3.08, 5.805, 2.448], [8.788, 4.662, 8.758], [1.537, 4.692, 8.602]], "O": [[2.793, 5.738, 10.298], [2.352, 3.933, 1.502], [7.224, 7.717, 4.936], [8.112, 5.859, 6.852], [3.857, 3.825, 4.058], [2.452, 9.769, 10.431], [4.121, 3.621, 9.287], [10.698, 9.337, 9.293], [6.218, 4.274, 2.627], [4.775, 2.206, 1.554], [3.507, 1.047, 10.75], [4.751, 8.547, 5.465], [8.096, 4.583, 0.055], [0.735, 0.59, 10.372], [1.376, 7.486, 8.553], [6.298, 6.741, 10.846], [3.242, 10.169, 1.912], [2.32, 1.081, 6.588], [9.993, 2.268, 3.828], [6.029, 9.397, 0.411], [7.65, 0.169, 5.007], [8.53, 0.201, 2.011], [10.808, 3.107, 0.875], [10.693, 5.85, 9.476], [4.373, 7.74, 9.451], [10.71, 0.087, 6.779], [1.025, 9.068, 5.999], [7.308, 2.696, 6.966], [1.665, 7.89, 3.197], [0.899, 7.664, 0.399], [10.677, 4.665, 6.166], [6.296, 1.862, 9.377], [5.839, 5.543, 5.292], [0.653, 4.934, 3.228], [4.754, 2.935, 6.568], [8.197, 6.326, 2.383], [2.258, 3.863, 6.314], [1.581, 2.145, 4.265], [8.552, 7.367, 9.012], [6.316, 8.302, 7.506], [10.105, 7.885, 4.355], [4.883, 4.674, 0.369], [5.357, 7.029, 2.615], [6.897, 2.253, 3.861], [8.91, 8.395, 0.609], [0.673, 10.228, 1.481], [10.178, 7.659, 7.021], [6.367, 4.757, 8.763], [1.65, 3.127, 10.236], [10.73, 3.036, 8.686], [6.024, 9.555, 3.491], [9.971, 10.557, 4.033], [3.877, 5.922, 7.638], [9.459, 1.4, 10.417], [7.789, 10.184, 9.823], [3.431, 6.455, 4.794], [5.798, 11.137, 6.747], [8.419, 9.412, 6.504], [1.818, 1.485, 1.56], [4.461, 1.356, 4.515], [3.406, 7.779, 1.021], [3.377, 9.592, 7.62]], "Ti": [[11.127, 2.303, 10.393], [5.527, 7.122, 4.469], [3.022, 2.239, 5.435], [5.19, 2.83, 3.143], [1.728, 8.758, 1.668], [2.197, 0.144, 0.469], [10.713, 7.61, 8.76], [8.893, 0.775, 3.653], [8.123, 7.555, 7.191], [5.694, 3.123, 8.315]]}}, "structure_relaxed_by_dft": {"cubic_cell_side_angstrom": 11.205, "positions_angstrom": {"Ba": [[10.309, 5.814, 0.931], [8.61, 0.581, 8.251], [2.852, 10.123, 4.644], [7.376, 2.157, 0.555], [5.006, 10.648, 9.291], [8.305, 4.597, 4.355]], "Hf": [[4.258, 7.728, 7.138], [4.154, 4.865, 5.94], [7.496, 8.307, 10.436], [6.477, 5.591, 1.397], [3.308, 3.022, 0.185], [6.511, 1.638, 5.658], [10.283, 9.627, 5.79], [4.815, 8.88, 1.616], [4.782, 5.693, 9.845], [6.581, 9.721, 5.832], [0.647, 3.032, 2.527], [2.377, 7.718, 10.15]], "La": [[1.439, 10.523, 8.1], [0.536, 6.649, 5.231], [8.547, 8.957, 2.937], [10.917, 2.366, 5.992], [10.092, 10.37, 11.2], [2.995, 5.778, 2.587], [8.948, 4.6, 8.32], [1.472, 4.612, 8.531]], "O": [[2.744, 5.711, 10.215], [2.177, 4.05, 1.539], [7.54, 8.011, 5.071], [7.99, 5.843, 6.649], [3.779, 3.831, 4.153], [2.443, 9.749, 10.347], [4.112, 3.545, 9.463], [10.738, 9.251, 9.172], [6.031, 4.314, 2.868], [4.697, 2.22, 1.635], [3.531, 1.034, 10.75], [4.927, 8.548, 5.29], [8.032, 4.626, 0.776], [0.745, 0.536, 10.345], [1.321, 7.313, 8.407], [6.216, 6.732, 10.911], [3.231, 10.118, 1.828], [2.388, 0.942, 6.49], [9.971, 2.398, 3.617], [5.903, 9.342, 0.126], [7.42, 11.156, 4.699], [8.587, 0.168, 1.982], [10.752, 3.173, 0.832], [10.629, 5.786, 9.456], [4.245, 7.675, 9.279], [10.756, 0.156, 6.866], [0.964, 9.144, 6.054], [8.254, 2.465, 6.297], [1.74, 7.81, 3.184], [0.76, 7.752, 0.314], [10.784, 4.646, 6.532], [6.428, 1.819, 9.245], [5.657, 5.897, 5.068], [0.434, 4.904, 3.343], [5.404, 3.182, 6.598], [7.516, 6.697, 2.843], [2.516, 3.665, 6.486], [1.476, 2.128, 4.254], [8.521, 7.294, 8.915], [6.271, 8.267, 7.487], [10.206, 8.147, 4.283], [4.737, 4.704, 0.51], [5.018, 6.976, 2.493], [7.025, 2.186, 3.705], [8.843, 8.247, 0.644], [0.676, 10.226, 1.541], [10.096, 7.613, 6.907], [6.557, 4.599, 9.109], [1.611, 3.101, 10.228], [10.663, 2.878, 8.692], [6.108, 9.201, 3.14], [9.91, 10.877, 4.245], [4.412, 5.645, 7.774], [9.469, 1.312, 10.571], [7.936, 10.103, 9.91], [2.995, 6.532, 5.746], [6.053, 0.131, 6.912], [8.432, 9.571, 6.772], [1.827, 1.593, 1.448], [4.582, 1.444, 4.645], [3.249, 7.706, 0.878], [3.427, 9.465, 7.396]], "Ti": [[11.102, 2.243, 10.418], [6.057, 7.34, 4.07], [2.925, 2.211, 5.362], [5.151, 2.779, 3.222], [1.675, 8.712, 1.62], [2.218, 0.14, 0.432], [10.669, 7.532, 8.662], [8.767, 0.936, 3.569], [8.055, 7.553, 7.082], [5.612, 3.191, 8.521]]}}, "run_times": ["melt and quench on the learned potential PET-MAD-S 1.6 (with VASP's single points, to correct its pressure), 6 runs (98 to 103 atoms): 7,390 to 16,322 s each on 4 vCPUs (AMD EPYC).", "r²SCAN+rVV10 relaxation in VASP, 6 runs (98 to 103 atoms): 760 to 4,528 s each on 16 vCPUs (AMD EPYC, Intel Xeon).", "r²SCAN response to a field in VASP, 4 runs (98 to 103 atoms): 1,628 to 3,076 s each on 16 vCPUs (AMD EPYC, Intel Xeon).", "r²SCAN+rVV10 force constants in VASP, 4 runs (98 to 103 atoms): 680 to 1,403 s each on 16 vCPUs (AMD EPYC).", "r²SCAN+rVV10 elastic constants in VASP, 6 runs (98 to 103 atoms): 1,383 to 3,405 s each on 16 vCPUs (AMD EPYC, Intel Xeon).", "HSE06 levels in VASP, 4 runs (98 to 103 atoms): 306 to 598 s each on 16 vCPUs (AMD EPYC, Intel Xeon).", "r²SCAN optical spectrum in VASP, 4 runs (98 to 103 atoms): 1,056 to 1,752 s each on 16 vCPUs (AMD EPYC)."]}